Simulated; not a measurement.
{"formula": "YMn6Ge6", "space_group": "P6/mmm", "property": "surface energy and work function", "of": {"face": "(1 0 -1 1)", "termination": "half a plane of Y, with Ge at 0.66 Å beneath it as cut"}, "method": {"name": "r²SCAN on a slab", "program": "dft", "known_error": "In our r²SCAN tests on four faces of Fe and Ni, work functions were 0.25 to 1.0 eV too low, and Fe's mean surface energy matched measurement; other magnets' are untested."}, "notes": ["The slab was started in the crystal's magnetic order, and no other was tried at the face.", "The surface stress is rough: in our test on one face of a metal, it went from 0.8 to 1.9 N/m with the mesh and the thickness.", "The moments are sizes, for each element's outermost atoms, however deep those lie. Each is within a sphere whose radius is about 0.4 of its atom's shortest bond, so a change in that bond at the face changes the value by that alone.", "The cut leaves half of one plane on each side, and a face that ends in a whole plane can have very different values.", "The slab is bare and stoichiometric. A learned potential (PET-OMat) chose its cut and starting positions, from which r²SCAN relaxed it. A reconstruction may have been missed, and no other thickness was tried.", "The remaining notes are on the crystal's structure and ground state.", "r²SCAN can give a metal moments that are too large, or that the real one lacks, and can choose the wrong order."], "structure": {"cell": {"a": 5.183, "c": 8.145}, "sites": [["Y", "1a", 0, 0, 0], ["Mn", "6i", 0.5, 0, 0.2517], ["Ge", "2c", "1/3", "2/3", 0], ["Ge", "2d", "1/3", "2/3", 0.5], ["Ge", "2e", 0, 0, 0.3448]], "relaxed_in": "r²SCAN", "starting_structure": "a calculated one from the Materials Project", "slab": {"atoms": 78, "thickness_A": 11.8, "surface_cell": {"a": 5.18, "b": 18.6, "gamma": 90.0}}}, "values": {"surface_energy_J_per_m2": 1.54, "work_function_eV": 3.74, "tensile_surface_stress_averaged_over_directions_N_per_m": 0.1, "outer_atoms_move_out_from_slab_middle_A": {"Y": 0.01}, "moment_within_spheres_of_topmost_atoms_μB": {"Mn": 3.6}, "their_moment_within_spheres_in_the_crystal_μB": {"Mn": 2.46}}, "ground_state": {"method": "r²SCAN", "program": "dft", "energy_above_hull_meV_per_atom": 36, "magnetic_order": "antiferromagnetic"}, "notes_on_the_results": {"notes": ["The cut breaks 20.7 Mn–Ge (2.52 to 2.70 Å), 12.4 Y–Mn (3.30 Å), 8.3 Mn–Mn (2.59 Å) and 8.3 Y–Ge (2.81 to 2.99 Å) bonds per nm², for the two new faces together.", "Another cut of this face gives 1.35 J/m²."]}, "run_times": {"this_property": ["The learned potential PET-OMat, first guess at the structure, which DFT may not use (26 atoms): 12 s on 4 vCPUs (AMD EPYC).", "The learned potential PET-OMat, screening and relaxations of candidate slabs, 3 runs (at most 96 atoms): from 53 s (1 face) to 2.8 min (5 faces) on 16 vCPUs, summing to 4.6 min.", "r²SCAN relaxation in a fixed cell, 5 runs (spin-polarised, cell with vacuum): from 41 s (26 atoms, 49 k-points, 4 steps) to 6.7 min (78 atoms, 14 k-points, 6 steps) on 16 vCPUs, summing to 19 min.", "r²SCAN single point, 9 runs (spin-polarised): from 36 s (26 atoms, 121 k-points, cell with vacuum) to 4.1 min (52 atoms, 308 k-points) on 16 vCPUs, summing to 24 min.", "Together these used 13 vCPU-hours.", "These runs were for 5 cuts of its faces together."]}}